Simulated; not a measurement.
{"material": "amorphous As₂₅Se₇₀S₅", "nominal_atomic_percent": {"As": 25.0, "S": 5.0, "Se": 70.0}, "how_its_cells_were_made": "A learned potential (a NEP) cooled 6 melts of about 100 atoms (starting temperature 1200 K) at 0.7 K/ps, under 0.3 GPa, and another, PET-MAD, annealed them. VASP, in r²SCAN+rVV10 without spin, then relaxed each glass's atoms and volume at 0 K. The melts were cooled under a load, which was chosen to bring six trial glasses near their measured densities. So fast a quench leaves more disorder than a real glass has, and the composition may really crystallise or unmix.", "cell": "Number 1 of 6. One cell's values scatter about the glass's.", "atoms_in_the_cell": {"As": 24, "S": 5, "Se": 68}, "structure": {"method": "A learned potential's quench, last relaxed in r²SCAN+rVV10 by our DFT code.", "cubic_cell_side_angstrom": 14.241, "positions_angstrom": {"As": [[4.63, 14.06, 12.17], [11.17, 8.06, 12.47], [5.19, 4.81, 2.91], [13.5, 1.55, 3.68], [0.72, 9.95, 11.92], [5.28, 11.51, 5.79], [12.62, 5.2, 10.79], [0.0, 9.16, 3.89], [4.44, 10.43, 0.73], [8.23, 9.37, 0.13], [3.57, 12.44, 9.56], [9.72, 13.93, 11.94], [5.98, 6.53, 11.58], [5.61, 0.42, 2.32], [11.18, 7.62, 2.1], [3.1, 7.53, 1.93], [8.4, 2.02, 0.53], [6.75, 9.27, 9.65], [11.37, 1.46, 6.28], [2.7, 6.0, 8.25], [2.08, 9.73, 8.96], [5.66, 3.16, 11.17], [8.92, 4.56, 4.02], [6.35, 3.0, 5.71]], "S": [[8.1, 12.33, 12.0], [10.78, 4.67, 5.33], [5.03, 14.19, 9.92], [10.24, 4.31, 2.21], [3.67, 3.03, 3.0]], "Se": [[14.05, 9.53, 9.75], [7.1, 13.03, 6.18], [5.49, 9.49, 7.49], [11.33, 10.38, 11.72], [1.04, 0.71, 13.17], [3.55, 14.09, 1.2], [12.32, 9.0, 7.04], [11.79, 1.53, 14.16], [7.81, 7.51, 1.63], [1.54, 2.41, 0.52], [8.37, 1.65, 12.38], [1.46, 12.99, 4.27], [0.87, 6.94, 7.05], [1.1, 4.34, 13.57], [13.18, 11.32, 12.79], [6.07, 9.55, 13.39], [5.97, 2.22, 0.73], [4.66, 9.13, 2.79], [7.21, 13.14, 1.25], [12.65, 10.43, 5.24], [1.51, 13.75, 9.33], [11.45, 10.02, 1.83], [4.8, 1.15, 5.84], [4.09, 6.17, 4.59], [1.31, 4.23, 9.2], [8.57, 11.89, 4.69], [14.15, 7.74, 12.41], [3.05, 7.77, 9.95], [13.21, 5.09, 0.08], [2.75, 8.89, 14.19], [7.19, 11.43, 2.86], [4.07, 4.97, 11.27], [11.25, 13.28, 6.61], [7.55, 2.74, 7.79], [10.13, 8.13, 6.66], [11.07, 1.33, 3.89], [3.16, 2.61, 6.54], [10.81, 13.6, 14.07], [8.16, 2.21, 4.31], [10.88, 3.57, 11.14], [8.75, 4.43, 0.56], [4.48, 5.86, 0.86], [6.98, 6.91, 9.37], [13.33, 4.58, 8.54], [7.43, 4.66, 11.97], [10.06, 5.82, 7.08], [13.59, 13.4, 3.32], [13.76, 1.8, 6.06], [0.4, 12.44, 7.61], [13.01, 7.12, 3.64], [3.47, 11.98, 12.1], [2.68, 1.25, 11.61], [13.77, 10.2, 1.76], [8.7, 8.1, 12.38], [13.91, 7.29, 0.57], [2.08, 3.29, 4.44], [1.91, 9.0, 6.67], [3.54, 12.61, 6.74], [12.47, 2.0, 11.96], [7.88, 12.27, 9.79], [6.01, 6.24, 5.97], [11.08, 7.0, 10.28], [9.17, 8.09, 3.44], [5.67, 3.76, 8.85], [2.89, 12.27, 2.54], [8.86, 10.25, 9.04], [6.86, 8.39, 5.87], [12.48, 12.9, 8.54]]}}, "density": {"method": "The volume that VASP's r²SCAN+rVV10 gave after the learned potential's quench.", "known_error": "It was about 4% under the measured density in 32 chalcogenide glasses and films.", "g_per_cm3": 4.21}, "thermal_conductivity": {"method": "Calculated by the harmonic theory of Allen and Feldman, in r²SCAN+rVV10 without spin, by our plane-wave PAW DFT code. That relaxed the cell's atoms again at its volume, to 0.003 eV/Å, and found its force constants by perturbation theory, at 300 eV and Γ. They were interpolated to 4×4×4 wavevectors, with the long-ranged forces of the Born charges. A mode's diffusivity sums its couplings to the others by the heat flux, and we gave that sum's delta function a Gaussian's standard deviation of 0.39 meV, which is four spacings of the lower half of the modes. The modes have Bose–Einstein statistics, and the structure is frozen at every temperature. Anharmonicity, the long free paths of sound waves, any electrons' heat and a film's interfaces are left out.", "known_error": "It usually reads low, and it failed its check on changes. For about 35 chalcogenide glasses and films at room temperature, it gave a median of about 0.75 of the measured value, and 0.6 to 1.15 for eight in ten. Most bulk selenides read about 0.7, as did Ge₂Sb₂Te₅, the best-measured film, while one laboratory's films and two Te-rich glasses mostly read high. It followed the changes among bulk Ge–Ga–Se glasses, but among like tellurides it did worse than assuming none. Other temperatures are unchecked, and many such glasses soften or crystallise below 600 K.", "at_300_k_w_per_m_k": 0.134, "along_x_y_and_z_at_300_k_w_per_m_k": [0.127, 0.142, 0.132], "by_temperature_w_per_m_k": {"100 K": 0.122, "150 K": 0.129, "200 K": 0.132, "250 K": 0.133, "300 K": 0.134, "400 K": 0.135, "500 K": 0.135, "600 K": 0.135}}, "dielectric_response": {"method": "Perturbation theory in r²SCAN+rVV10 by our DFT code, on one shifted k-point, with the ions' part from the harmonic modes at Γ. One soft mode can dominate that part in a cell.", "known_error": "These weren't checked against measurements, and defect levels in a quenched cell's gap can inflate them. In 99 chalcogenide cells the electronic constant was a median 6% above that of a method in VASP, and the static one 9%. In this cell, the program warned that the k-points may be too few for this response.", "electronic_dielectric_constant": 7.86, "static_dielectric_constant": 10.7, "mean_born_charges_e": {"As": 1.77, "S": -1.08, "Se": -0.54}}, "run_times": ["r²SCAN+rVV10 relaxation, perturbation theory with a field and Allen–Feldman sums in our DFT code (97 atoms): 1,069 s on 16 vCPUs (AMD EPYC)."]}